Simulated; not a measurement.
{"formula": "Ti(PO4)F", "space_group": "C2/c", "property": "Seebeck coefficient against doping and temperature", "of": {"carriers": "electrons"}, "method": {"name": "Boltzmann equation at a constant relaxation time, on HSE06's bands with spin–orbit coupling, as our own script fitted them to its levels and r²SCAN's", "program": "The DFT code and BoltzTraP2 26.3.1", "known_error": "In our only tests with gaps over 1 eV in r²SCAN, on three oxides and TiCoSb, whose gaps reach 2.2 eV, it fell short of all 14 measured coefficients, typically by a third."}, "notes": ["BoltzTraP2 interpolated the bands from 215 k-points that symmetry leaves distinct, and misses further points near the edges by about 2 meV.", "Each mass is that of one parabolic band with as many electrons and the same conductivity or Seebeck coefficient.", "The values without an axis are for grains of all orientations side by side. In so low a symmetry the axes are the conductivity's principal ones, which are found anew at each doping and temperature.", "While one sign of carrier conducts, the coefficient depends on how the relaxation time changes with energy, and not on its length. The second set of values has scattering in proportion to the density of states, which in doped crystals missed measurements by more, nearly always falling short, and sometimes had the wrong sign.", "Doping only moves the Fermi level in the static crystal's bands, which is crude at 10²¹ per cm³. Phonon drag and polarons are left out, and whether the crystal can be so doped or so heated isn't calculated.", "The remaining notes are on the crystal's structure and ground state.", "In a wide-gap oxide of Ti, V, Nb, Ta, Mo or W, the gap in r²SCAN is typically 0 to 15% below the measured edge of absorption, by our tests."], "caution": "Some of these results are doubtful; see the notes after them.", "structure": {"cell": {"a": 7.334, "b": 7.123, "c": 7.317, "beta": 118.73}, "sites": [["Ti", "4c", 0.25, 0.25, 0], ["P", "4e", 0, 0.1286, 0.25], ["O", "8f", 0.1034, 0.2538, 0.1567], ["O", "8f", 0.1644, -0.0027, 0.9199], ["F", "4e", 0, 0.6685, 0.25]], "relaxed_in": "r²SCAN", "starting_structure": "a calculated one from the Materials Project"}, "values": {"net_doping_per_cm3": [1e+18, 1e+19, 1e+20, 1e+21], "seebeck_coefficient_microvolt_per_K": {"300 K": [-674, -476, -283, -117], "600 K": [-765, -567, -370, -180], "900 K": [-816, -617, -419, -225]}, "seebeck_coefficient_with_scattering_by_density_of_states_microvolt_per_K": {"300 K": [-601, -404, -213, -72], "600 K": [-705, -507, -311, -129], "900 K": [-762, -564, -366, -174]}, "seebeck_coefficient_by_axis_microvolt_per_K": {"best conducting": {"300 K": [-675, -477, -284, -127], "600 K": [-778, -580, -383, -193], "900 K": [-824, -626, -428, -232]}, "second": {"300 K": [-684, -487, -292, -112], "600 K": [-751, -553, -355, -161], "900 K": [-796, -597, -399, -203]}, "third": {"300 K": [-613, -415, -218, -44], "600 K": [-746, -549, -354, -202], "900 K": [-872, -674, -478, -302]}}, "conductivity_over_relaxation_time_1e18_per_ohm_m_s": {"300 K": [0.011, 0.11, 1.1, 9.1], "600 K": [0.0081, 0.081, 0.8, 7.2], "900 K": [0.0057, 0.057, 0.56, 5.2]}, "conductivity_over_relaxation_time_by_axis_1e18_per_ohm_m_s": {"best conducting": {"300 K": [0.016, 0.16, 1.6, 14], "600 K": [0.013, 0.12, 1.2, 12], "900 K": [0.0093, 0.093, 0.92, 8.7]}, "second": {"300 K": [0.014, 0.14, 1.4, 12], "600 K": [0.01, 0.1, 1.0, 8.9], "900 K": [0.0068, 0.068, 0.67, 6.0]}, "third": {"300 K": [0.0026, 0.026, 0.24, 1.1], "600 K": [0.0013, 0.013, 0.12, 0.93], "900 K": [0.00099, 0.0099, 0.098, 0.91]}}, "fermi_level_above_the_conduction_band_bottom_eV": {"300 K": [-0.14, -0.08, -0.02, 0.07], "600 K": [-0.34, -0.22, -0.1, 0.03], "900 K": [-0.58, -0.4, -0.22, -0.03]}, "conductivity_mass_in_electron_masses": {"300 K": [2.6, 2.6, 2.6, 3.1], "600 K": [3.5, 3.5, 3.5, 3.9], "900 K": [4.9, 4.9, 5.0, 5.4]}, "seebeck_mass_in_electron_masses": {"300 K": [4.0, 4.1, 4.1, 4.4], "600 K": [4.1, 4.1, 4.1, 4.0], "900 K": [4.0, 4.0, 4.0, 4.0]}, "highest_power_factor_over_relaxation_time_1e10_W_per_m_K2_s": {"300 K": 13, "600 K": 23, "900 K": 26}, "doping_at_that_power_factor_per_cm3": {"300 K": 6e+20, "600 K": 1e+21, "900 K": 1e+21}, "seebeck_coefficient_at_that_power_factor_microvolt_per_K": {"300 K": -148, "600 K": -180, "900 K": -225}, "gap_of_these_bands_eV": 4.3}, "ground_state": {"method": "r²SCAN", "program": "dft", "energy_above_hull_meV_per_atom": 0, "magnetic_order": "none"}, "notes_on_the_results": {"notes": ["The bands are r²SCAN's, corrected by a fit to HSE06's own levels at 43 k-points. Near the edges the fit misses a point that is left out of it by about 5 meV, on average.", "The bands have a gap of 4.30 eV, against a gap of 3.02 eV in r²SCAN with spin–orbit coupling.", "Within 0.3 eV of their bottom, the conduction bands have minima at the zone-boundary point k = (0.5, 0.5, −0.5) (2 valleys), at Γ (one valley, 0.23 eV higher), at Γ (one valley, 0.26 eV higher) and at the zone-boundary point k = (0, 1, 0) (one valley, 0.28 eV higher). Here k is in the reciprocal axes of the conventional cell. Valleys with a barrier of under 15 meV between them count as one.", "The highest power factor is sought among the dopings of 10¹⁷ to 10²¹ per cm³ that give the coefficient the carriers' own sign, and leave the Fermi level within 0.5 eV of the gap. At 600 and 900 K it is still rising at one of those limits."]}, "run_times": {"this_property": ["r²SCAN+SOC single point with band energies, 5 runs (14 atoms, 60 k-points): from 7 s (bands at 12 k-points) to 21 s (bands at 90 k-points) on 16 vCPUs (AMD EPYC), summing to 68 s.", "Gaussian-process model of a hybrid's correction to the bands, 3 runs: 1 to 2 s each on 4 vCPUs (AMD EPYC), summing to 4 s.", "HSE06+SOC single point with band energies, 2 runs (14 atoms, 30 k-points, light settings): 54 s (bands at 18 k-points) and 54 s (bands at 13 k-points) on 16 vCPUs (AMD EPYC).", "BoltzTraP2, band interpolation and Boltzmann transport (14 atoms, 12 bands, 215 irreducible k-points): 4 s on 4 vCPUs (AMD EPYC).", "BoltzTraP2, band interpolation and search for valleys (14 atoms, 12 bands, 215 irreducible k-points): 2 s on 4 vCPUs (AMD EPYC).", "Together these used 48 vCPU-minutes."]}}